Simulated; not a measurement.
{"formula": "AgBi2NbO6", "space_group": "P2_1/c", "property": "spin–orbit splittings at the band edges", "method": {"name": "r²SCAN with spin–orbit coupling", "program": "dft", "known_error": "In our tests on 11 semiconductors with no atom heavier than tellurium, r²SCAN's split-off energies were typically 5% under the measured ones (in Carrier and Wei, arXiv:cond-mat/0403409), while its gaps are usually too narrow, and its spin splittings have had only one test against measurement (Sakano et al., arXiv:1205.3005)."}, "notes": ["The bands, and so the gap, were made self-consistent with spin–orbit coupling, with no atom moved.", "The crystal has an inversion, which with time reversal keeps every level twofold, so no band's spins are split.", "Coordinates of k are in the reciprocal axes of the conventional cell.", "The remaining notes are on the crystal's structure and ground state.", "r²SCAN puts Cu's and Ag's filled d levels too high, so such a compound's gap is typically 0.8 to 1.5 eV too narrow, and can close.", "With spin–orbit coupling a gap in r²SCAN is usually too narrow, so it needn't be nearer the real one than the gap without."], "caution": "The crystal's structure or ground state is in some doubt; see the notes after the results.", "values": {"r²SCAN_gap_without_the_coupling_eV": 2.22, "r²SCAN_gap_with_the_coupling_eV": 2.07, "valence_top_at": "zone-boundary point k = (0, 0.5, 0.5)", "conduction_bottom_at": "Γ", "valence_spin_splitting_meV": 0, "valence_spin_splitting_coefficient_α_eV_Å": 0, "conduction_spin_splitting_meV": 0, "conduction_spin_splitting_coefficient_α_eV_Å": 0}, "structure": {"cell": {"a": 5.741, "b": 5.247, "c": 11.189, "beta": 119.11}, "sites": [["Ag", "2a", 0, 0, 0], ["Bi", "4e", 0.2074, 0.047, 0.7185], ["Nb", "2d", 0.5, 0, 0.5], ["O", "4e", 0.1566, 0.1959, 0.4229], ["O", "4e", 0.3021, 0.7653, 0.8663], ["O", "4e", 0.4175, 0.6733, 0.1371]], "relaxed_in": "r²SCAN", "starting_structure": "a calculated one from the Alexandria database"}, "ground_state": {"method": "r²SCAN", "program": "dft", "energy_above_hull_meV_per_atom": 51, "magnetic_order": "none"}, "notes_on_the_results": {"notes": ["Without the coupling, neither edge is a threefold level that lies clear of the other bands, so no split-off energy is given.", "The remaining notes are on the crystal's structure and ground state.", "The crystal's relaxation moved far from the starting structure."]}, "run_times": {"this_property": ["r²SCAN+SOC single point with band energies (20 atoms, 36 k-points, with a search for the band edges over many further k-points): 18 s on 16 vCPUs (AMD EPYC)."]}}